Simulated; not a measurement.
{"formula": "MgZn2N2", "space_group": "P-3m1", "property": "surface energy and band edges", "of": {"face": "(1 0 -1 1)", "termination": "Zn, with N at 0.56 Å beneath it as cut"}, "method": {"name": "r²SCAN on a slab, with HSE06 for the band edges that are marked so", "program": "dft", "known_error": "In our tests on ten faces, ionisation energies were on average 0.4 eV off in HSE06 and 0.8 in r²SCAN, and up to 1.1 and 1.7 too low (MgO), and seven faces' affinities 0.3 and 0.4 eV off on average, and up to 0.9 and 1.2; the surface energy is untested."}, "notes": ["The cut breaks 9.4 Mg–N (2.33 Å) and 9.4 Zn–N (2.02 Å) bonds per nm², for the two new faces together.", "The slab is bare and stoichiometric. A learned potential (PET-OMat) chose its cut and starting positions, from which r²SCAN relaxed it, with its middle held. A reconstruction may have been missed."], "caution": "Some of these results are doubtful; see the notes after them.", "values": {"surface_energy_J_per_m2": 1.13, "ionisation_energy_eV": 3.84, "electron_affinity_eV": 3.15, "ionisation_energy_hse06_eV": 4.21, "electron_affinity_hse06_eV": 2.76, "gap_at_face_eV": 0.69, "tensile_surface_stress_averaged_over_directions_N_per_m": 5.9, "outer_atoms_move_out_from_slab_middle_A": {"Zn": -0.12}}, "structure": {"cell": {"a": 3.309, "c": 5.73}, "sites": [["Mg", "1a", 0, 0, 0], ["Zn", "2d", "1/3", "2/3", 0.3476], ["N", "2d", "1/3", "2/3", 0.7665]], "relaxed_in": "r²SCAN", "starting_structure": "a calculated one from the Alexandria database", "slab": {"atoms": 40, "thickness_A": 20.5, "surface_cell": {"a": 3.31, "b": 6.62, "gamma": 75.5}}}, "ground_state": {"method": "r²SCAN", "program": "dft", "energy_above_hull_meV_per_atom": 30, "magnetic_order": "none"}, "notes_on_the_results": {"notes": ["The surface stress isn't converged with thickness: a thinner slab gives 3.1 N/m.", "The remaining notes are on the crystal's structure and ground state.", "At its size, the gap in r²SCAN is typically 20 to 40% too narrow, by our tests, and can be under half the real one."]}, "run_times": {"this_property": ["The learned potential PET-OMat, first guess at the structure, which DFT may not use (5 atoms): 8 s on 4 vCPUs (AMD EPYC).", "The learned potential PET-OMat, screening and relaxations of candidate slabs, 3 runs (at most 128 atoms): from 44 s (1 face) to 4.4 min (12 faces) on 16 vCPUs (AMD EPYC), summing to 6.8 min.", "r²SCAN relaxation in a fixed cell (15 atoms, 49 k-points, cell with vacuum, 4 steps): 9 s on 4 vCPUs (AMD EPYC).", "r²SCAN relaxation in a fixed cell, 5 runs (cell with vacuum): from 6 s (20 atoms, 49 k-points, 2 steps) to 41 s (40 atoms, 28 k-points, 10 steps) on 16 vCPUs (AMD EPYC), summing to 1.8 min.", "r²SCAN single point, 8 runs: from 5 s (5 atoms, 486 k-points) to 16 s (30 atoms, 15 k-points, cell with vacuum) on 4 vCPUs (AMD EPYC), summing to 79 s.", "r²SCAN single point, 4 runs (45 k-points, cell with vacuum): from 12 s (30 atoms) to 22 s (40 atoms) on 16 vCPUs (AMD EPYC), summing to 67 s.", "r²SCAN single point with band energies, 3 runs: from 4 s (5 atoms, 320 k-points, bands at 1 k-point) to 14 s (20 atoms, 81 k-points, bands at 19 k-points, cell with vacuum) on 4 vCPUs (AMD EPYC), summing to 22 s.", "r²SCAN single point with band energies, 2 runs (40 atoms, 45 k-points, bands at 31 k-points, cell with vacuum): 40 to 52 s each on 16 vCPUs (AMD EPYC).", "HSE06 single point (5 atoms, 320 k-points): 6 s on 16 vCPUs (AMD EPYC).", "HSE06 single point, 3 runs (cell with vacuum): from 18 s (15 atoms, 25 k-points) to 5.4 min (30 atoms, 15 k-points) on 16 vCPUs (AMD EPYC), summing to 11 min.", "Together these used 6.1 vCPU-hours.", "These runs were for 3 cuts of its faces together."]}}